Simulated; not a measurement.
{"formula": "KNbBr6", "space_group": "F-43m", "property": "band gap", "method": {"name": "HSE06, without phonons or spin–orbit coupling, but for the values that name the coupling", "program": "dft", "known_error": "We have no test on such crystals, and in our tests on other compounds of early transition metals HSE06 was usually wider than the measured gap, mostly an edge of absorption, by 0.4 to 1.0 eV."}, "notes": ["The change that spin–orbit coupling makes to the gap is from HSE06 made self-consistent with it."], "caution": "The crystal's structure or ground state is in some doubt; see the notes after the results.", "values": {"band_gap_eV": 2.16, "gap_type": "indirect, but nearly direct", "valence_top_at": "Γ", "conduction_bottom_at": "X", "least_direct_gap_eV": 2.18, "least_direct_gap_at": "X", "band_gap_with_spin_orbit_eV": 2.05, "gap_type_with_spin_orbit": "direct", "conduction_bottom_with_spin_orbit_at": "Γ", "least_direct_gap_with_spin_orbit_eV": 2.05}, "structure": {"cell": {"a": 10.338}, "sites": [["K", "4a", 0, 0, 0], ["Nb", "4c", 0.25, 0.25, 0.25], ["Br", "24g", 0.0058, 0.25, 0.25]], "relaxed_in": "r²SCAN+rVV10", "starting_structure": "a calculated one, made by putting other elements into a structure from the Materials Project or the Crystallography Open Database and relaxing it with the learned potential PET-OMat"}, "ground_state": {"method": "r²SCAN+rVV10", "program": "dft", "energy_above_hull_meV_per_atom": 28, "band_gap_eV": 1.49, "magnetic_order": "none"}, "notes_on_the_results": {"notes": ["The remaining notes are on the crystal's structure and ground state.", "The crystal's relaxation began in space group R3m with 8 atoms in the primitive cell, and ended within 0.03 Å of the higher symmetry of space group F-43m.", "The crystal lies 28 meV per atom above another structure of this formula, one built by analogy with a form of TlNbBr₆, in space group C2/c."]}, "run_times": {"this_property": ["HSE06 single point (8 atoms, 4×4×4 k-mesh): 6 s on 16 vCPUs (AMD EPYC 9R45).", "r²SCAN+SOC single point with band energies (8 atoms, 3×3×3 k-mesh, with a search for the band edges over many further k-points): 6 s on 16 vCPUs (AMD EPYC).", "HSE06 single point with band energies (8 atoms, 3×3×3 k-mesh, bands at 3 k-points): 13 s on 16 vCPUs (AMD EPYC).", "HSE06+SOC single point with band energies (8 atoms, 3×3×3 k-mesh, bands at 1 k-point): 51 s on 16 vCPUs (AMD EPYC).", "r²SCAN single point, 2 runs (8 atoms): 7 s (50 k-points) and 9 s (5×5×5 k-mesh) on 4 vCPUs (AMD EPYC).", "r²SCAN single point with band energies, 2 runs (8 atoms, 50 k-points): 8 s (bands at 9 k-points) and 10 s (bands at 33 k-points) on 4 vCPUs (AMD EPYC).", "Together these used 23 vCPU-minutes."]}}